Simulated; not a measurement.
{"formula": "Cu6Zn", "space_group": "R-3", "property": "relaxed structure and formation energy", "method": {"name": "r²SCAN", "program": "dft", "known_error": "On alloys and other crystals with few anions or none in our tests, it missed measured formation enthalpies by 0.05 eV per atom and volumes by 1.5% on average. Its competing phases and elements may have used any of our builds. Put on one zero, their energies agreed within 0.13 meV per atom in nine of ten, but about one magnetic run in fifty ended in another state."}, "notes": ["A learned potential took the relaxation's first steps, and DFT finished it. No distortion of lower symmetry was looked for, except any that an order of spins or orbitals brings, so the crystal may be unstable against one.", "The hull is built from a list of measured and predicted phases of these elements, in the same method. Most of those were relaxed by a learned potential and then loosely by DFT, which in a few left the potential's cell as it was.", "In our tests the cohesive energies of 22 transition metals missed by 0.4 eV per atom on average, and a compound carries its elements' errors in proportion.", "The states at the Fermi level are averaged over about 0.1 eV.", "The formation energy is relative to fcc Cu and hcp Zn."], "structure": {"cell": {"a": 10.702, "c": 2.487}, "sites": [["Cu", "18f", 0.0492, 0.2405, 0.6535], ["Zn", "3a", 0, 0, 0]], "relaxed_in": "r²SCAN", "before_relaxation": {"source": "a calculated one from the Alexandria database", "space_group": "R-3", "cell": {"a": 10.889, "c": 2.509}, "sites": [["Cu", "18f", 0.0499, 0.2411, 0.6463], ["Zn", "3a", 0, 0, 0]]}}, "values": {"formation_energy_eV_per_atom": -0.001, "energy_above_hull_meV_per_atom": 42, "cohesive_energy_eV_per_atom": 3.55, "band_gap_eV": 0.0, "states_at_fermi_level_per_eV_per_atom": 0.29, "unenhanced_sommerfeld_coefficient_mJ_per_K2_per_mol_of_atoms": 0.69, "density_g_per_cm3": 9.02, "volume_Å3_per_atom": 11.75, "magnetic_order": "none", "dimensions_of_bonding": 3, "is_polar": false, "nearest_neighbours_Å": {"Cu–Cu": 2.46, "Zn–Zn": 2.49}, "neighbours": {"Cu": "12 Cu (7 at 2.46 to 2.49 and 5 at 2.79 to 2.92 Å) and 2 Zn at 2.51 and 2.86 Å", "Zn": "2 Zn at 2.49 Å and 12 Cu (6 at 2.51 and 6 at 2.86 Å)"}, "lowest_mixture_of_other_formulas": [{"formula": "Cu3Zn", "space_group": "Pm-3m", "share_of_atoms": 0.571, "formation_energy_eV_per_atom": -0.076, "structure_is_by_analogy": true}, {"formula": "Cu", "share_of_atoms": 0.429}], "energy_above_that_mixture_meV_per_atom": 42}, "notes_on_the_results": {"notes": ["Another structure of this formula, one built by analogy with a form of LiCu₆, in space group R-3 too but with its atoms arranged differently, lies 40 meV per atom below the crystal. That structure has a formation energy of −0.040 eV per atom and 11.7 Å³ per atom, and is listed with 7 atoms in its primitive cell. On its own mesh of k-points, that structure's gap is zero in r²SCAN.", "The relaxed crystal is itself among the listed phases, one from Alexandria.", "No lower state came from starting with parallel spins."]}, "run_times": {"relaxation_and_ground_state": ["The learned potential PET-MAD, first guess at the structure, which DFT may not use (7 atoms): 15 s on 4 vCPUs (Intel Xeon).", "r²SCAN single point, 5 runs (7 atoms): from 5 s (135 k-points, spin-polarised) to 18 s (1,280 k-points) on 4 vCPUs, summing to 46 s.", "r²SCAN relaxation, 2 runs (7 atoms): 8 s (1,280 k-points, 4 steps) and 10 s (540 k-points, 5 steps) on 16 vCPUs.", "r²SCAN single point with band energies (7 atoms, 640 k-points, bands at 478 k-points): 17 s on 16 vCPUs (Intel Xeon).", "Together these used 13 vCPU-minutes."]}}